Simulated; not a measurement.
{"formula": "Tc", "space_group": "P6_3/mmc", "property": "the elastic constants, and the bulk, shear and Young's moduli", "method": {"name": "small strains, starting from the crystal as relaxed in r²SCAN", "program": "VASP 6.6.1", "run_in": "r²SCAN", "as_run": ["VASP strained the relaxed crystal, in r²SCAN."], "in_general": "The cell is strained slightly along each independent direction, its atoms are relaxed, and the elastic constants are read from the stresses, in the ground state's own method and magnetic order. The moduli are Hill's means for a dense polycrystal at 0 K. They say how a perfect crystal gives at first, and nothing of when it yields or breaks. Our DFT code, VASP or ABINIT gives the forces and stresses, and our own scripts fit the constants to them. Outside our DFT code they also relax the atoms, and they correct VASP's stress for its cutoff."}, "notes": ["VASP strained the relaxed crystal, in r²SCAN."], "values": {"bulk_modulus_in_GPa": 318, "shear_modulus_in_GPa": 132, "Young's_modulus_in_GPa": 347}, "structure": {"cell": {"a": 2.736, "c": 4.383}, "sites": [["Tc", "2c", "1/3", "2/3", 0.25]], "relaxed_in": "r²SCAN", "starting_structure": "a measured one from the Crystallography Open Database"}, "notes_on_the_results": {"notes": ["Elastic constants in GPa (atoms relaxed under strains of about 2%, x along a and y in the plane of a and b): C₁₁ = 508, C₁₂ = 253, C₁₃ = 192, C₃₃ = 572, C₄₄ = 113.", "A polycrystal, by Hill's mean: bulk modulus 318 GPa, shear modulus 132 GPa, Young's modulus 347 GPa, Poisson's ratio 0.32."]}, "run_times": {"this_calculation": ["The learned potential PET-OMat, finite-difference Hessian to precondition DFT's relaxation, 4 runs (2 atoms): 1 to 10 s each on 4 vCPUs (AMD EPYC), summing to 22 s.", "VASP, r²SCAN relaxation in a fixed cell for the elastic constants, 2 runs (2 atoms, 17,100 k-points, 1 step): 51 s to 2.9 min each on 16 vCPUs (AMD EPYC).", "VASP, r²SCAN relaxation in a fixed cell for the elastic constants, 2 runs (2 atoms, 17,100 k-points): 29 min (11 steps) and 31 min (7 steps) on 32 vCPUs.", "Together these used 33 vCPU-hours."]}}